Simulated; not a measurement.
{"material": "amorphous Be₀.₈La₀.₂O₀.₆₇N₀.₂₉ on 4H-SiC", "family": "amorphous insulators on GaN and silicon carbide", "design": {"channel": "4H-SiC", "host": "Be", "guest": "La", "share": 0.2, "nitrogen": 0.3}, "what": "one cell of amorphous Be₀.₈La₀.₂O₀.₆₇N₀.₂₉", "formula": "Be56La14N20O47", "method": "Quenched from the melt with the learned potential PET-MAD, which also gave the vibrations, and relaxed with its cell in r²SCAN (our DFT code). The gap with vibrations is from one snapshot, so its difference from the gap at rest is noisy. A gap is at Γ. It passes over one filled level for every 20 anions, and up to as many empty ones that are spread over fewer than ten atoms. The optical permittivity is from r²SCAN in VASP.", "check_against_measurements": {"summary": "Barriers for holes were compared with 18 photoemission values from three groups, mostly of simple oxides on GaN. A change of insulator within one group's values was 0.63 eV off, against 1.03 eV for predicting no change, but among the metal oxides alone it was hardly better than predicting no change. Barriers for electrons failed the same check (1.6 eV off, no better than no change), and oxynitrides, the interface's own dipole and the other properties are unchecked.", "properties": {"barrier for holes": {"bar": "missed, with an error in a change of 0.63 eV, where 0.5 was allowed and predicting no change gives 1.03", "least_change_taken_as_resolved": "0.65 eV"}}, "failed": {"barrier for electrons": "an error in a change of 1.63 eV, against a bar of 0.50 and 1.60 for predicting no change"}}, "known_limit": "Against 12 measured cases on GaN and SiC, ten of this method's conduction edges were within about 0.8 eV, as often high as low. MgO's was about 3 eV too low, and that of an oxide of Al and Ti 1.5 eV too high. So a change in the barrier for electrons between insulators was no better than predicting none.", "caveats": ["By our own rule, a cell is partly crystallised if its cations' strongest Bragg peak is over half a perfect crystal's. Glassy ones have 0.15 to 0.4 of it, and some lie between.", "The hybrid's gaps of these glasses can miss those of real films by about 2 eV either way. Silica's is 9.9 eV against a measured 8.9 (Afanas'ev and Stesmans, 2000), and MgO's barriers on GaN are 2.3 eV for holes and 0.1 for electrons, against a measured 1.2 and 2.8 (Supardan and colleagues, 2019)."], "quench_ps": 15.3, "partly_crystallised": false, "density_g_cm3": 3.97, "optical_permittivity_zz": 3.726, "gap_ev": {"r2scan": 3.748, "hse06": 4.681, "dielectric_dependent_pbe0": 5.576, "dielectric_dependent_pbe0_with_vibrations": 5.315}, "cations": {"Be": {"anions_around": 3.268, "median_bond_angstrom": 1.624}, "La": {"anions_around": 7.571, "median_bond_angstrom": 2.606}}, "largest_force_left_ev_angstrom": 0.054, "structure_from_learned_potential": {"lattice_angstrom": [[11.334, 0.0, 0.0], [0.0, 11.334, 0.0], [0.0, 0.0, 11.334]], "sites_fractional": [["Be", 0.0469, 0.6451, 0.5334], ["La", 0.7828, 0.3048, 0.5019], ["Be", 0.1189, 0.0732, 0.5659], ["N", 0.2227, 0.1047, 0.4765], ["La", 0.1766, 0.6058, 0.9596], ["Be", 0.7019, 0.1466, 0.7488], ["Be", 0.6232, 0.4368, 0.998], ["O", 0.868, 0.3486, 0.1182], ["N", 0.7322, 0.2936, 0.7374], ["O", 0.3697, 0.4844, 0.1408], ["Be", 0.0096, 0.4403, 0.8632], ["N", 0.2236, 0.4957, 0.3472], ["O", 0.5807, 0.5551, 0.0732], ["La", 0.1135, 0.9203, 0.9541], ["Be", 0.4128, 0.1314, 0.9965], ["Be", 0.7101, 0.812, 0.5365], ["O", 0.7148, 0.283, 0.3089], ["Be", 0.0859, 0.758, 0.3959], ["La", 0.2969, 0.5807, 0.5278], ["O", 0.8145, 0.5485, 0.4795], ["Be", 0.5244, 0.7028, 0.657], ["Be", 0.1174, 0.5782, 0.308], ["N", 0.2932, 0.0518, 0.2197], ["Be", 0.8543, 0.4445, 0.0257], ["O", 0.304, 0.0521, 0.9754], ["Be", 0.3579, 0.9317, 0.1581], ["Be", 0.3306, 0.8566, 0.7245], ["Be", 0.7021, 0.6556, 0.2453], ["O", 0.3354, 0.6947, 0.2639], ["Be", 0.4491, 0.5452, 0.0472], ["O", 0.611, 0.4396, 0.4974], ["O", 0.5887, 0.9282, 0.896], ["O", 0.5722, 0.0804, 0.7228], ["O", 0.1936, 0.3982, 0.0148], ["Be", 0.6351, 0.8456, 0.1931], ["O", 0.7415, 0.0836, 0.8778], ["N", 0.5467, 0.4236, 0.8618], ["O", 0.3829, 0.1669, 0.626], ["La", 0.8629, 0.6592, 0.8302], ["Be", 0.0196, 0.0332, 0.7202], ["O", 0.9639, 0.4131, 0.3648], ["Be", 0.8619, 0.3567, 0.7519], ["O", 0.9445, 0.6951, 0.6228], ["Be", 0.301, 0.2178, 0.527], ["O", 0.3286, 0.3471, 0.4949], ["N", 0.0198, 0.9537, 0.5984], ["Be", 0.7994, 0.9227, 0.3872], ["Be", 0.5197, 0.244, 0.0907], ["O", 0.0521, 0.0795, 0.3014], ["O", 0.9613, 0.0168, 0.8382], ["Be", 0.5593, 0.6976, 0.446], ["Be", 0.4702, 0.7322, 0.2518], ["O", 0.0798, 0.5118, 0.5613], ["O", 0.4409, 0.9975, 0.513], ["O", 0.2572, 0.9334, 0.6363], ["Be", 0.8925, 0.0201, 0.5587], ["Be", 0.1426, 0.8687, 0.5953], ["Be", 0.022, 0.4071, 0.4892], ["O", 0.0866, 0.5335, 0.7943], ["Be", 0.6514, 0.6636, 0.0333], ["Be", 0.4692, 0.5423, 0.8234], ["Be", 0.1897, 0.1232, 0.335], ["O", 0.3983, 0.6001, 0.9334], ["Be", 0.6824, 0.5549, 0.5172], ["O", 0.7931, 0.8548, 0.8014], ["N", 0.1382, 0.6139, 0.1688], ["O", 0.6194, 0.3355, 0.0911], ["Be", 0.5082, 0.0998, 0.5955], ["N", 0.5776, 0.654, 0.3135], ["O", 0.2343, 0.2598, 0.2898], ["Be", 0.3221, 0.0458, 0.5742], ["La", 0.5008, 0.3487, 0.6508], ["O", 0.9858, 0.3002, 0.5655], ["Be", 0.8884, 0.5356, 0.3618], ["Be", 0.8247, 0.988, 0.7953], ["O", 0.4429, 0.7579, 0.4922], ["Be", 0.2636, 0.3665, 0.3762], ["Be", 0.5028, 0.8815, 0.5648], ["O", 0.6395, 0.9252, 0.5314], ["N", 0.095, 0.1406, 0.0574], ["O", 0.8838, 0.4864, 0.7162], ["Be", 0.2279, 0.0921, 0.0944], ["O", 0.6159, 0.1586, 0.5203], ["N", 0.3929, 0.2727, 0.0081], ["O", 0.2655, 0.8361, 0.0904], ["O", 0.816, 0.5793, 0.2496], ["Be", 0.6814, 0.3865, 0.8334], ["La", 0.8913, 0.1906, 0.963], ["Be", 0.3452, 0.1847, 0.2423], ["O", 0.5442, 0.1103, 0.0318], ["N", 0.8639, 0.1344, 0.1914], ["O", 0.9661, 0.9422, 0.1478], ["La", 0.4292, 0.8079, 0.9519], ["Be", 0.8333, 0.6772, 0.5279], ["Be", 0.7992, 0.2637, 0.2034], ["O", 0.4542, 0.584, 0.6922], ["N", 0.7332, 0.9279, 0.2575], ["Be", 0.9424, 0.8277, 0.5705], ["Be", 0.6253, 0.0514, 0.9431], ["Be", 0.0583, 0.9455, 0.256], ["La", 0.6021, 0.0818, 0.3175], ["O", 0.6545, 0.7046, 0.9065], ["O", 0.0086, 0.7461, 0.964], ["Be", 0.8351, 0.9934, 0.1874], ["Be", 0.0148, 0.5135, 0.6818], ["La", 0.0706, 0.3718, 0.1781], ["La", 0.2057, 0.2379, 0.8733], ["O", 0.0117, 0.6395, 0.3793], ["O", 0.7542, 0.4521, 0.9363], ["La", 0.5687, 0.4299, 0.2718], ["O", 0.3405, 0.3559, 0.7872], ["Be", 0.3186, 0.3779, 0.0651], ["O", 0.7081, 0.7384, 0.1293], ["Be", 0.9103, 0.107, 0.3305], ["Be", 0.7082, 0.0484, 0.5477], ["O", 0.1011, 0.1399, 0.6892], ["Be", 0.5469, 0.9532, 0.763], ["Be", 0.6812, 0.8301, 0.8671], ["La", 0.9459, 0.7231, 0.1682], ["N", 0.1245, 0.8321, 0.287], ["N", 0.1547, 0.7476, 0.5209], ["Be", 0.2138, 0.7495, 0.196], ["O", 0.2603, 0.8157, 0.8366], ["N", 0.831, 0.0636, 0.439], ["Be", 0.4311, 0.3466, 0.8896], ["O", 0.9701, 0.4989, 0.9835], ["Be", 0.0241, 0.2549, 0.6855], ["N", 0.4759, 0.8413, 0.7097], ["Be", 0.0052, 0.0959, 0.1608], ["N", 0.4875, 0.8655, 0.1878], ["N", 0.6481, 0.6857, 0.5676], ["N", 0.9895, 0.3061, 0.8153], ["La", 0.3062, 0.887, 0.3922], ["O", 0.8027, 0.0563, 0.6629], ["N", 0.8398, 0.816, 0.4747], ["O", 0.472, 0.2304, 0.2356], ["Be", 0.2826, 0.564, 0.2299]]}, "structure_after_r2scan": {"lattice_angstrom": [[11.218, 0.016, 0.101], [0.016, 11.429, -0.105], [0.101, -0.105, 11.359]], "sites_fractional": [["Be", 0.0438, 0.6453, 0.5351], ["La", 0.7847, 0.3109, 0.5061], ["Be", 0.115, 0.0728, 0.5628], ["N", 0.222, 0.1018, 0.4749], ["La", 0.1785, 0.6062, 0.9612], ["Be", 0.7021, 0.1447, 0.7466], ["Be", 0.626, 0.4334, 0.9979], ["O", 0.87, 0.3474, 0.1205], ["N", 0.7341, 0.2901, 0.7347], ["O", 0.3713, 0.4835, 0.1374], ["Be", 0.0148, 0.4407, 0.8712], ["N", 0.2278, 0.4947, 0.347], ["O", 0.5868, 0.553, 0.072], ["La", 0.1109, 0.9186, 0.9525], ["Be", 0.4153, 0.1291, 0.9958], ["Be", 0.708, 0.8157, 0.5334], ["O", 0.7161, 0.2866, 0.3119], ["Be", 0.084, 0.7577, 0.3979], ["La", 0.2969, 0.5843, 0.5284], ["O", 0.8114, 0.5499, 0.4786], ["Be", 0.525, 0.7048, 0.6597], ["Be", 0.1179, 0.5753, 0.3101], ["N", 0.2922, 0.0511, 0.2171], ["Be", 0.8553, 0.443, 0.0295], ["O", 0.3072, 0.0483, 0.9733], ["Be", 0.3581, 0.9291, 0.1583], ["Be", 0.3277, 0.8565, 0.7252], ["Be", 0.7013, 0.6522, 0.243], ["O", 0.3339, 0.6954, 0.2641], ["Be", 0.4535, 0.5458, 0.047], ["O", 0.6057, 0.4427, 0.4985], ["O", 0.5906, 0.928, 0.8933], ["O", 0.5681, 0.0812, 0.7246], ["O", 0.194, 0.3968, 0.0117], ["Be", 0.6368, 0.8454, 0.1928], ["O", 0.7414, 0.0841, 0.8762], ["N", 0.548, 0.4238, 0.8627], ["O", 0.3753, 0.168, 0.6298], ["La", 0.8686, 0.6587, 0.8272], ["Be", 0.0187, 0.0347, 0.7181], ["O", 0.9655, 0.4138, 0.3665], ["Be", 0.862, 0.359, 0.7549], ["O", 0.9391, 0.6987, 0.6218], ["Be", 0.2972, 0.2167, 0.5277], ["O", 0.3256, 0.3442, 0.4956], ["N", 0.0177, 0.9542, 0.5965], ["Be", 0.7988, 0.9227, 0.3858], ["Be", 0.5196, 0.2432, 0.0913], ["O", 0.0514, 0.0808, 0.2995], ["O", 0.9621, 0.0188, 0.8373], ["Be", 0.5587, 0.7003, 0.4456], ["Be", 0.4693, 0.7316, 0.2512], ["O", 0.0803, 0.5139, 0.5628], ["O", 0.4379, 0.998, 0.5176], ["O", 0.2534, 0.9359, 0.6423], ["Be", 0.8899, 0.0182, 0.5574], ["Be", 0.1405, 0.8697, 0.5983], ["Be", 0.0269, 0.4086, 0.4882], ["O", 0.0795, 0.5369, 0.7959], ["Be", 0.6542, 0.6629, 0.0325], ["Be", 0.4703, 0.5422, 0.8248], ["Be", 0.1894, 0.1224, 0.334], ["O", 0.4021, 0.6025, 0.9364], ["Be", 0.6781, 0.5571, 0.5158], ["O", 0.7971, 0.8546, 0.7999], ["N", 0.14, 0.6116, 0.1715], ["O", 0.6201, 0.334, 0.0903], ["Be", 0.5046, 0.0997, 0.5984], ["N", 0.5757, 0.6533, 0.3137], ["O", 0.2336, 0.258, 0.2915], ["Be", 0.3176, 0.046, 0.5779], ["La", 0.4982, 0.3473, 0.6504], ["O", 0.993, 0.3029, 0.5649], ["Be", 0.8886, 0.5361, 0.3625], ["Be", 0.8251, 0.9881, 0.7945], ["O", 0.4415, 0.7621, 0.4917], ["Be", 0.2645, 0.3648, 0.3769], ["Be", 0.5006, 0.8831, 0.5644], ["O", 0.6377, 0.9276, 0.5287], ["N", 0.0962, 0.1432, 0.0565], ["O", 0.8788, 0.4837, 0.7091], ["Be", 0.229, 0.0914, 0.0919], ["O", 0.6127, 0.161, 0.5234], ["N", 0.3942, 0.2696, 0.0061], ["O", 0.2632, 0.8335, 0.0909], ["O", 0.8166, 0.577, 0.25], ["Be", 0.6821, 0.3822, 0.8324], ["La", 0.8891, 0.194, 0.9613], ["Be", 0.3458, 0.1833, 0.2419], ["O", 0.5462, 0.1091, 0.0339], ["N", 0.8617, 0.1337, 0.1927], ["O", 0.9715, 0.9446, 0.1441], ["La", 0.4292, 0.8085, 0.9491], ["Be", 0.8265, 0.6794, 0.5282], ["Be", 0.8024, 0.2647, 0.2063], ["O", 0.4552, 0.5868, 0.6959], ["N", 0.7367, 0.927, 0.2553], ["Be", 0.9402, 0.8287, 0.5688], ["Be", 0.6259, 0.0498, 0.9423], ["Be", 0.0619, 0.948, 0.2533], ["La", 0.6124, 0.09, 0.3144], ["O", 0.6564, 0.7058, 0.9069], ["O", 0.008, 0.7455, 0.9674], ["Be", 0.8384, 0.9929, 0.1843], ["Be", 0.0143, 0.5032, 0.6828], ["La", 0.0739, 0.368, 0.1781], ["La", 0.2099, 0.2312, 0.8695], ["O", 0.0127, 0.6379, 0.3823], ["O", 0.7591, 0.4403, 0.9355], ["La", 0.5686, 0.4306, 0.2703], ["O", 0.3391, 0.361, 0.7926], ["Be", 0.3195, 0.3778, 0.0615], ["O", 0.7108, 0.7354, 0.1305], ["Be", 0.9096, 0.1059, 0.3307], ["Be", 0.7057, 0.0506, 0.5462], ["O", 0.0989, 0.1406, 0.6862], ["Be", 0.5462, 0.9543, 0.7626], ["Be", 0.6834, 0.8291, 0.8649], ["La", 0.946, 0.725, 0.1736], ["N", 0.1198, 0.8316, 0.2887], ["N", 0.1535, 0.7488, 0.5217], ["Be", 0.2132, 0.748, 0.1975], ["O", 0.2564, 0.8099, 0.8348], ["N", 0.8287, 0.0642, 0.4388], ["Be", 0.4322, 0.3471, 0.8906], ["O", 0.9705, 0.5007, 0.9892], ["Be", 0.0267, 0.2569, 0.6845], ["N", 0.4746, 0.8427, 0.7099], ["Be", 0.0055, 0.0967, 0.159], ["N", 0.4874, 0.8619, 0.1859], ["N", 0.6481, 0.6893, 0.5668], ["N", 0.9923, 0.3105, 0.8155], ["La", 0.3049, 0.8883, 0.3924], ["O", 0.7999, 0.0548, 0.6627], ["N", 0.8395, 0.817, 0.4719], ["O", 0.4726, 0.231, 0.2355], ["Be", 0.2835, 0.5645, 0.2282]]}, "run_times": ["r²SCAN and HSE06 on the channel's crystal in our DFT code (8 atoms): 8 s on 16 vCPUs (Intel Xeon).", "melt, quench and vibrations of the glass with PET-MAD, 6 runs (137 atoms): 2,754 to 4,425 s each on 4 vCPUs (AMD EPYC).", "r²SCAN relaxation of the glass in our DFT code, 6 runs (137 atoms): 261 to 776 s each on 16 vCPUs (Intel Xeon).", "levels of the glass in our DFT code, once with HSE06 and twice with dielectric-dependent PBE0, 6 runs (137 atoms): 295 to 473 s each on 16 vCPUs (Intel Xeon).", "melt and quench of the insulator on the channel with PET-MAD, 10 runs (306 atoms): 993 to 2,965 s each on 16 vCPUs (AMD EPYC, Intel Xeon).", "r²SCAN relaxation of the stack in our DFT code, 10 runs (402 atoms): 225 to 844 s each on 16 vCPUs (Intel Xeon)."]}